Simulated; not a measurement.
{"formula": "Ca3Ru4Sn4", "space_group": "I-43m", "property": "Mössbauer parameters", "of": {"nucleus": "119Sn"}, "method": {"name": "r²SCAN", "program": "dft", "known_error": "In our tests its isomer shifts missed 27 measured ones by 0.12 mm/s on average, and its splittings were typically a quarter off, and too large for tin(II)."}, "notes": ["The parameters are for atoms at rest. Velocities are for the γ ray of 23.87 keV. The splitting has the sign of eQVzz, for the excited level's tabulated quadrupole moment Q of −132 mb (Stone, IAEA, INDC(NDS)-0833, 2021).", "The isomer shift is against CaSnO₃ or SnO₂, from the density at the nucleus by a straight line that is fitted to the measured shifts of 27 sites. How well it ranks similar crystals hasn't been tested.", "Spin–orbit coupling is left out, which can move the gradients at and beside Sn. In our tests it moved some heavy elements' by next to nothing, and Bi's in Bi₂Se₃ by over half."], "structure": {"cell": {"a": 7.99}, "sites": [["Ca", "6b", 0, 0.5, 0.5], ["Ru", "8c", 0.1197, 0.1197, 0.1197], ["Sn", "8c", 0.3039, 0.3039, 0.3039]], "relaxed_in": "r²SCAN", "starting_structure": "a calculated one from the Alexandria database"}, "values": {"sites": {"Sn": {"isomer_shift_mm_per_s": 1.77, "quadrupole_splitting_mm_per_s": 1.66, "Vzz_1e21_V_per_m2": -20.1, "asymmetry": 0, "Vzz_axis": "along ⟨111⟩ (towards a neighbouring Ru)"}}}, "ground_state": {"method": "r²SCAN", "program": "dft", "energy_above_hull_meV_per_atom": 73, "magnetic_order": "none"}, "notes_on_the_results": {"notes": ["By Löwdin's projections, Sn's valence shell holds 1.39 s and 2.93 p electrons, of which the p orbital along the axis of Vzz holds 0.98 electrons, and the two across it 0.97 each on average. These counts move charge from anions to cations, so they compare only between sites with like neighbours, and to about 0.03 electron. In our tests an imbalance of under 0.2 electron followed the gradient poorly. In a few test crystals an s electron was worth about +3.6 mm/s of shift, and a p electron −0.4."]}, "run_times": {"this_property": ["r²SCAN single point with electric field gradients, 2 runs (11 atoms): 23 s (7×7×7 k-mesh) and 35 s (9×9×9 k-mesh) on 4 vCPUs (Intel Xeon).", "r²SCAN single point (11 atoms, 7×7×7 k-mesh): 17 s on 4 vCPUs (Intel Xeon).", "Together these used 5.0 vCPU-minutes."]}}